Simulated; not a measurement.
{"formula": "BaSc2F8", "space_group": "C2/m", "property": "infrared spectrum", "method": {"name": "r²SCAN, from the harmonic vibrations at Γ and the Born charges", "program": "dft", "known_error": "In our tests of r²SCAN on 200 measured infrared and Raman lines of 41 crystals, half of the frequencies were within 1.6% and nine in ten within 7%, soft ones worst, but no intensity was compared with a measurement."}, "notes": ["By symmetry, the optical modes are 7Ag + 8Bg, seen in Raman spectra alone; and 6Au + 9Bu, seen in infrared spectra alone.", "Only a few kinds of bond are examined in naming a mode's motion, so it may also stretch others.", "The lines are at their harmonic, transverse frequencies. Stability away from Γ wasn't calculated. Intensities are areas, averaged over directions and for a mole of the formula as it's written. A relative one has the largest as 100, and is null where symmetry forbids the line. Brackets give the direction of the field that is absorbed. Only the main shares of the kinetic energy are given.", "The remaining notes are on the crystal's structure and ground state.", "The gap of a halide in r²SCAN is typically 25 to 35% too narrow, by our tests."], "caution": "Some of these results are doubtful; see the notes after them.", "structure": {"cell": {"a": 6.61, "b": 10.093, "c": 4.097, "beta": 98.14}, "sites": [["Ba", "2a", 0, 0, 0], ["Sc", "4h", 0, 0.3265, 0.5], ["F", "4g", 0, 0.2697, 0], ["F", "4i", 0.4043, 0, 0.2348], ["F", "8j", 0.1893, 0.1429, 0.5566]], "relaxed_in": "r²SCAN", "starting_structure": "a calculated one from the Alexandria database"}, "values": {"infrared_active_lines": 15, "strongest_line_cm-1": 298, "its_intensity_km_per_mol": 888, "total_intensity_km_per_mol": 4290, "highest_polar_longitudinal_frequency_cm-1": 546, "lines": [{"frequency_cm-1": 110, "symmetry": "Bg", "relative_intensity": null, "raman_active": true, "kinetic_energy": "F 98%"}, {"frequency_cm-1": 111, "symmetry": "Bu (⊥ b)", "relative_intensity": 7, "raman_active": false, "kinetic_energy": "Ba 61%, F 24%, Sc 15%"}, {"frequency_cm-1": 129, "symmetry": "Bu (⊥ b)", "relative_intensity": 23, "raman_active": false, "kinetic_energy": "Ba 53%, F 44%"}, {"frequency_cm-1": 150, "symmetry": "Au (∥ b)", "relative_intensity": 26, "raman_active": false, "kinetic_energy": "Ba 62%, F 33%"}, {"frequency_cm-1": 168, "symmetry": "Bg", "relative_intensity": null, "raman_active": true, "kinetic_energy": "Sc 83%, F 17%"}, {"frequency_cm-1": 173, "symmetry": "Bu (⊥ b)", "relative_intensity": 11, "raman_active": false, "kinetic_energy": "F 66%, Sc 24%"}, {"frequency_cm-1": 191, "symmetry": "Bu (⊥ b)", "relative_intensity": 11, "raman_active": false, "kinetic_energy": "F 93%"}, {"frequency_cm-1": 198, "symmetry": "Bg", "relative_intensity": null, "raman_active": true, "kinetic_energy": "F 93%", "motion": "stretches Sc–F"}, {"frequency_cm-1": 201, "symmetry": "Ag", "relative_intensity": null, "raman_active": true, "kinetic_energy": "F 99%"}, {"frequency_cm-1": 215, "symmetry": "Au (∥ b)", "relative_intensity": 0, "raman_active": false, "kinetic_energy": "F 100%"}, {"frequency_cm-1": 240, "symmetry": "Bg", "relative_intensity": null, "raman_active": true, "kinetic_energy": "F 83%, Sc 17%"}, {"frequency_cm-1": 242, "symmetry": "Bu (⊥ b)", "relative_intensity": 31, "raman_active": false, "kinetic_energy": "F 90%"}, {"frequency_cm-1": 253, "symmetry": "Ag", "relative_intensity": null, "raman_active": true, "kinetic_energy": "F 93%"}, {"frequency_cm-1": 270, "symmetry": "Au (∥ b)", "relative_intensity": 84, "raman_active": false, "kinetic_energy": "F 50%, Sc 48%", "motion": "stretches Sc–F"}, {"frequency_cm-1": 290, "symmetry": "Au (∥ b)", "relative_intensity": 43, "raman_active": false, "kinetic_energy": "F 83%, Sc 17%"}, {"frequency_cm-1": 291, "symmetry": "Ag", "relative_intensity": null, "raman_active": true, "kinetic_energy": "Sc 56%, F 44%", "motion": "stretches Sc–F"}, {"frequency_cm-1": 298, "symmetry": "Bu (⊥ b)", "relative_intensity": 100, "raman_active": false, "kinetic_energy": "F 56%, Sc 44%", "motion": "stretches Sc–F"}, {"frequency_cm-1": 312, "symmetry": "Bu (⊥ b)", "relative_intensity": 92, "raman_active": false, "kinetic_energy": "F 53%, Sc 46%", "motion": "stretches Sc–F"}, {"frequency_cm-1": 338, "symmetry": "Bg", "relative_intensity": null, "raman_active": true, "kinetic_energy": "F 92%", "motion": "stretches Sc–F"}, {"frequency_cm-1": 342, "symmetry": "Bg", "relative_intensity": null, "raman_active": true, "kinetic_energy": "F 79%, Sc 21%", "motion": "stretches Sc–F"}, {"frequency_cm-1": 344, "symmetry": "Bu (⊥ b)", "relative_intensity": 27, "raman_active": false, "kinetic_energy": "F 95%", "motion": "stretches Sc–F"}, {"frequency_cm-1": 351, "symmetry": "Ag", "relative_intensity": null, "raman_active": true, "kinetic_energy": "F 87%"}, {"frequency_cm-1": 359, "symmetry": "Bg", "relative_intensity": null, "raman_active": true, "kinetic_energy": "Sc 58%, F 42%", "motion": "stretches Sc–F"}, {"frequency_cm-1": 365, "symmetry": "Au (∥ b)", "relative_intensity": 0, "raman_active": false, "kinetic_energy": "F 98%"}, {"frequency_cm-1": 371, "symmetry": "Bu (⊥ b)", "relative_intensity": 18, "raman_active": false, "kinetic_energy": "F 98%", "motion": "stretches Sc–F"}, {"frequency_cm-1": 389, "symmetry": "Ag", "relative_intensity": null, "raman_active": true, "kinetic_energy": "F 85%, Sc 15%"}, {"frequency_cm-1": 406, "symmetry": "Bg", "relative_intensity": null, "raman_active": true, "kinetic_energy": "F 97%", "motion": "stretches Sc–F"}, {"frequency_cm-1": 466, "symmetry": "Ag", "relative_intensity": null, "raman_active": true, "kinetic_energy": "F 93%"}, {"frequency_cm-1": 480, "symmetry": "Ag", "relative_intensity": null, "raman_active": true, "kinetic_energy": "F 99%"}, {"frequency_cm-1": 486, "symmetry": "Au (∥ b)", "relative_intensity": 10, "raman_active": false, "kinetic_energy": "F 96%", "motion": "stretches Sc–F"}]}, "ground_state": {"method": "r²SCAN", "program": "dft", "energy_above_hull_meV_per_atom": 16, "magnetic_order": "none"}, "notes_on_the_results": {"notes": ["The second strongest line, at 312 cm⁻¹, is 92% as strong as the strongest, so a small error could make them change places.", "The Born charges, as means over directions and each element's atoms, are 2.76 for Ba, 3.78 for Sc and −1.29 for F. A line's dipole needn't follow from the mean Born charges, since their principal values run from −2.08 to −0.73 for F."]}, "run_times": {"this_property": ["r²SCAN DFPT Γ-point phonons, permittivity and Born charges with their ground state (11 atoms, 80 k-points, further k-points of its own for the field's response): 21 s on 16 vCPUs (AMD EPYC)."]}}